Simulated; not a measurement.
{"formula": "Zr7Ru3", "space_group": "P6_3mc", "property": "orbital make-up of the electronic states", "method": {"name": "r²SCAN, with Löwdin's projections of the states", "program": "our DFT code", "known_error": "In our tests on 61 crystals, our DFT code and VASP agreed within 0.05 eV on a centre and 1 point on a share nine times in ten, but another choice of orbitals often changes a share by 10 to 60% of itself, and typically moves a centre by 0.1 eV, or by 0.3 for an early metal's d and 0.7 for a metal's p."}, "notes": ["Our DFT code projects the states on free atoms' orbitals, made orthogonal by Löwdin's method, and our own script averages over energy, so counts and shares are approximate.", "A shell's centre is the mean energy of the middle 80% of its filled states, over all its element's atoms, and its marks are the means around their 10% and 90% points. Its count includes its share of the bonds, so a formally empty shell has one too.", "Energies are from the Fermi level, and states are counted down to −12 eV, or −17 for Zr 4d. A shell may have gaps between its marks, so its centre is a mean and needn't be a level. Weight in a distant band can pull a mark far out, and the centre too.", "Densities of states are of both spins, and are converged to about 5%, except beside narrow peaks and in dips. Those at the Fermi level are averaged over about 0.1 eV, so beside a steep edge they take in its tail.", "The rest of the states lies in shells that aren't named, such as most elements' outer s, or in no orbital, as between the atoms. Most metals' empty p shells aren't projected on, so their neighbours' counts and shares take in part of that weight."], "values": {"filled_shells": {"Zr 4d": {"electrons_per_atom": 3.0, "centre_eV": -1.91, "lower_mark_eV": -3.6, "upper_mark_eV": -0.3}, "Ru 4d": {"electrons_per_atom": 7.4, "centre_eV": -2.65, "lower_mark_eV": -3.7, "upper_mark_eV": -1.4}}, "states_at_the_fermi_level_per_eV_per_atom": 0.97, "mean_states_per_eV_per_atom_in_ranges_from_the_fermi_level": {"−1.5 to 0 eV": 0.84, "−0.3 to 0 eV": 1.06, "0 to 0.3 eV": 0.94, "0 to 1.5 eV": 0.99}, "shares_at_the_fermi_level_percent": {"Zr 4d": 74, "Ru 4d": 12, "the rest": 14}, "states_at_the_fermi_level_per_eV_per_atom_of_its_element": {"Zr 4d": 1.02, "Ru 4d": 0.38}}, "structure": {"cell": {"a": 9.11, "c": 5.742}, "sites": [["Zr", "2b", "1/3", "2/3", 0], ["Zr", "6c", 0.1283, 0.8717, 0.2062], ["Zr", "6c", 0.4634, 0.5366, 0.4921], ["Ru", "6c", 0.1887, 0.8113, 0.7456]], "relaxed_in": "r²SCAN", "starting_structure": "a calculated one from the Alexandria database"}, "ground_state": {"method": "r²SCAN", "program": "our DFT code", "energy_above_hull_meV_per_atom": 93, "magnetic_order": "none"}, "notes_on_the_results": {"notes": ["Within 1.5 eV of the Fermi level the density of states, per eV and atom and averaged over about 0.1 eV, is highest (1.21) at +1.45 eV. Within 1.5 eV of the Fermi level it is lowest (0.36) at −0.90 eV."]}, "run_times": {"this_property": ["Our DFT code, r²SCAN single point with density of states (20 atoms, 150 k-points, 972-point k-mesh for the density of states): 2.7 min on 16 vCPUs (Intel Xeon)."]}}